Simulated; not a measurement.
{"formula": "Ca5Zn", "space_group": "P4/mmm", "property": "Bader charges", "method": {"name": "r²SCAN, with Bader's analysis of the density", "program": "our DFT code", "known_error": "In our tests on over 100 crystals, our DFT code's and VASP's mean charges of an element differed by 0.01 e in the median, and by about 0.3 e at most, in perchlorates, where our DFT code's match a calculation with all the electrons."}, "notes": ["Sites are numbered by element in the order of the structure's list, and are given only where an element's atoms differ by 0.05 e or more.", "A Bader charge is not an oxidation state: in a salt it's usually smaller, and in an alloy it also counts how the atoms share the space.", "Our own script averages the atoms' charges, and gives any maximum of the density on a bond between two like atoms of a non-metal or metalloid to those atoms.", "Electrons between the atoms, as in an electride, count as an atom's unless the density has a maximum there."], "values": {"mean_charges_e": {"Ca": 0.41, "Zn": -2.05}, "charges_of_unlike_sites_e": {"Ca1": 0.16, "Ca2": 1.15, "Ca3": -0.21}, "mean_basin_volumes_Å3": {"Ca": 34.3, "Zn": 47.8}}, "structure": {"cell": {"a": 3.795, "c": 15.236}, "sites": [["Ca", "1a", 0, 0, 0], ["Ca", "2g", 0, 0, 0.3857], ["Ca", "2h", 0.5, 0.5, 0.1918], ["Zn", "1d", 0.5, 0.5, 0.5]], "relaxed_in": "r²SCAN", "starting_structure": "a calculated one from the Alexandria database"}, "ground_state": {"method": "r²SCAN", "program": "our DFT code", "energy_above_hull_meV_per_atom": 12, "magnetic_order": "none"}, "run_times": {"this_property": ["Our DFT code, r²SCAN single point with Bader charges (6 atoms, 392 k-points): 20 s on 4 vCPUs (AMD EPYC)."]}}